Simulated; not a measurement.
{"formula": "Cs3BO3", "space_group": "Pbam", "property": "relaxed structure and formation energy", "method": {"name": "r²SCAN", "program": "dft", "known_error": "On oxides and halides in our tests, it missed measured formation enthalpies by 0.07 eV per atom and volumes by 1% on average. Its competing phases and elements may have used any of our builds. Put on one zero, their energies agreed within 0.13 meV per atom in nine of ten, but about one magnetic run in fifty ended in another state."}, "notes": ["A learned potential took the relaxation's first steps, and DFT finished it. No distortion of lower symmetry was looked for, except any that an order of spins or orbitals brings, so the crystal may be unstable against one.", "The hull is built from a list of measured and predicted phases of these elements, in the same method. Most of those were relaxed by a learned potential and then loosely by DFT, which in a few left the potential's cell as it was.", "A label such as Cs1 counts that element's sites, in the structure's order.", "The formation energy is relative to bcc Cs, α-rhombohedral B and O₂ molecules.", "A real form can lie above another if it is made at high pressure or temperature. DFT can also misrank two forms, as r²SCAN puts rutile above anatase, and hcp Co above bcc.", "The gap in r²SCAN is typically 20 to 30% too narrow, by our tests."], "values": {"formation_energy_eV_per_atom": -2.043, "energy_above_hull_meV_per_atom": 6, "cohesive_energy_eV_per_atom": 4.44, "band_gap_eV": 3.16, "gap_is_direct": true, "least_direct_gap_eV": 3.16, "density_g_per_cm3": 4.77, "volume_Å3_per_atom": 22.75, "magnetic_order": "none", "dimensions_of_bonding": 3, "is_polar": false, "nearest_neighbours_Å": {"B–O": 1.39, "Cs–O": 2.82}, "neighbours": {"Cs1 and Cs2": "6 O (4 at 2.96 to 3.02 and 2 at 3.40 to 3.43 Å)", "Cs3": "5 O (1 at 2.82, 2 at 2.92 and 2 at 3.32 Å) [1 more O at 3.93 Å]", "Cs4": "5 O (1 at 2.84, 2 at 2.95 and 2 at 3.28 Å) [1 more O at 3.93 Å]", "Cs5": "6 O at 3.10 to 3.19 Å", "B1 and B2": "3 O at 1.39 to 1.40 Å", "O1 and O2": "1 B at 1.39 Å and 5 Cs at 2.82 to 3.10 Å", "O3 and O4": "1 B at 1.40 Å and 6 Cs at 2.92 to 3.43 Å"}, "shortest_distances_of_other_pairs_Å": {"Cs–B": 3.24, "Cs–Cs": 3.74}, "lowest_mixture_of_other_formulas": [{"formula": "Cs4B2O5", "space_group": "C2/c", "share_of_atoms": 0.786, "formation_energy_eV_per_atom": -2.167, "structure_is_by_analogy": true}, {"formula": "Cs2O", "space_group": "R-3m", "share_of_atoms": 0.214, "formation_energy_eV_per_atom": -1.115, "structure_is_from": "the Materials Project"}], "energy_above_that_mixture_meV_per_atom": -102}, "structure": {"cell": {"a": 11.004, "b": 11.061, "c": 10.469}, "sites": [["Cs", "4e", 0, 0, 0.184], ["Cs", "4f", 0, 0.5, 0.3154], ["Cs", "4g", 0.0193, 0.3308, 0], ["Cs", "4h", 0.1691, 0.0156, 0.5], ["Cs", "8i", 0.2467, 0.744, 0.2495], ["B", "4g", 0.2441, 0.5338, 0], ["B", "4h", 0.0342, 0.7556, 0.5], ["O", "4g", 0.1655, 0.1214, 0], ["O", "4h", 0.1204, 0.6638, 0.5], ["O", "8i", 0.0069, 0.1971, 0.3839], ["O", "8i", 0.1977, 0.4919, 0.1162]], "relaxed_in": "r²SCAN", "before_relaxation": {"source": "a calculated one from the Materials Project", "space_group": "Pbam", "cell": {"a": 11.017, "b": 11.071, "c": 10.472}, "sites": [["Cs", "4e", 0, 0, 0.184], ["Cs", "4f", 0, 0.5, 0.3155], ["Cs", "4g", 0.0188, 0.3303, 0], ["Cs", "4h", 0.1696, 0.015, 0.5], ["Cs", "8i", 0.2467, 0.744, 0.2493], ["B", "4g", 0.2441, 0.5334, 0], ["B", "4h", 0.034, 0.7556, 0.5], ["O", "4g", 0.1655, 0.1212, 0], ["O", "4h", 0.1203, 0.6638, 0.5], ["O", "8i", 0.0073, 0.1971, 0.3838], ["O", "8i", 0.1977, 0.4915, 0.1164]]}}, "notes_on_the_results": {"notes": ["The crystal lies 6 meV per atom above another structure of this formula, one from our own calculations in space group Cmcm. That structure has a formation energy of −2.049 eV per atom and 25.4 Å³ per atom, and is listed with 14 atoms in its primitive cell. On its own mesh of k-points, that structure's gap is 2.0 eV in r²SCAN.", "The relaxed crystal is itself among the listed phases, one from the Materials Project, and the Materials Project or the COD lists a sample in its space group.", "No moments survive from a start with parallel spins.", "The band gap is direct, at Γ. The valence bands are as high at the zone-boundary point k = (0.5, 0, 0), to within 0.01 eV. Here k is in the reciprocal axes of the conventional cell."]}, "run_times": {"relaxation_and_ground_state": ["The learned potential PET-MAD, first guess at the structure, which DFT may not use (56 atoms): 12 s on 4 vCPUs (Intel Xeon).", "r²SCAN single point, 2 runs (56 atoms): 19 s (8 k-points, spin-polarised) and 25 s (36 k-points) on 16 vCPUs (AMD EPYC).", "r²SCAN relaxation (56 atoms, 8 k-points, 5 steps): 20 s on 16 vCPUs (AMD EPYC).", "r²SCAN single point with band energies, 2 runs (56 atoms, 8 k-points): 21 s (bands at 15 k-points) and 55 s (bands at 47 k-points) on 16 vCPUs (AMD EPYC).", "Together these used 38 vCPU-minutes."]}}